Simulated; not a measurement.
{"material": "perovskite BaZrO₃ with 1 Sc for Zr and 1 Ta for Zr in 8 formula units, in the lowest arrangement found, stress-free", "wanted": "its permittivity, soft modes and gap, as a capacitor's dielectric", "series": ["perovskite BaMO₃ with 1 Sc for M and 1 Ta for M in 8 formula units, in the lowest arrangement found, stress-free: M changes", "perovskite BaZrO₃ with 1 M for Zr and 1 Ta for Zr in 8 formula units, in the lowest arrangement found, stress-free: M changes", "perovskite BaZrO₃ with 1 Sc for Zr and 1 M for Zr in 8 formula units, in the lowest arrangement found, stress-free: M changes", "perovskite BaZrO₃ with 1 Sc for Zr in 8 formula units, made neutral, in the lowest arrangement found, stress-free: what makes it neutral changes", "perovskite AZrO₃ with 1 Sc for Zr and 1 Ta for Zr in 8 formula units, in the lowest arrangement found, stress-free: A changes"], "method": "Plane-wave PAW DFT in VASP 6.6.1 (a patched build, r10 and r13), at 0 K and without spin, in a neutral periodic cell, Ba₈Zr₆ScTaO₂₄. It has a cutoff of 600 eV, mostly the GW potentials, a correction for Pulay stress, and 8 k-points, moved a quarter of a step off Γ. The learned potential PET-MAD relaxed all 3 distinct arrangements of the added and missing atoms. It then searched for distortions from 40 shaken starts, and PBEsol relaxed its lowest 3 minima and went on from the lowest. As the cell repeats, its added Ta and Sc atoms form endless rows of sites under 4 Å apart. Each functional relaxed the atoms and the lattice itself, and went on downhill wherever a vibration at Γ was unstable, alone or with a strain, whose stiffness was taken from the learned potential. So only distortions with this cell's period were tried. Force constants are by central differences: along all 117 directions in PBEsol, and along the soft and polar ones (21 in r²SCAN+rVV10 and 25 in the LDA) in the others, with PBEsol's between the rest. Optical permittivities and Born charges are by perturbation theory, which VASP doesn't have for meta-GGAs. So each permittivity that is labelled r²SCAN+rVV10 has that functional's structure and forces, but PBEsol's optical part and Born charges on that structure. For fields of 1 MV/cm, the atoms are relaxed at fixed strain under the field's forces on their zero-field Born charges, with the symmetry that the field leaves. Gaps are on a finer mesh through Γ. A hybrid's is for the r²SCAN+rVV10 structure, as PBEsol's gap there plus the hybrid's change from it on a coarse mesh. The dielectric-dependent hybrid is PBE0 with its share of exact exchange set to 1 over PBEsol's mean optical permittivity there. In PBEsol and the LDA the force constants and the relaxations in a field have a real-space grid twice as fine as the structure's, since the force on Zr is sensitive to it.", "definitions": "Permittivities are relative and at fixed strain, for one domain with classical ions at 0 K, and have no part from moving walls, hopping defects or carriers. a, b and c are the conventional axes of the ideal perovskite structure, as this cell deforms them. Where it shears them, values along a, b and c are along the three perpendicular directions that lie nearest to them. A mean is a third of the trace. A numerical range is for every force constant being 0.1 eV/Å² stiffer or softer, and a permittivity is given as over a value where a direction that carries a dipole is too flat to resolve. The permittivity between two fields is the change in electric displacement over the change in field, each applied to the relaxed cell. An axis's soft mode is the lowest transverse vibration that gives at least a tenth of the ions' permittivity along it, or else the one that gives most. Where several give about a tenth, a slight change in the forces can change which that is. A negative frequency is an imaginary one. A polar distortion is one that allows a polarisation which the ions on their ideal sites wouldn't, and may be only a dopant's off-centring. Shifts are from the nearest ideal sites, less the anions' mean shift. Their polarisation has no part from the electrons, and includes that of the atoms that move around a dopant or vacancy, which isn't ferroelectricity. Space groups hold within 0.012 Å, and coordinations are Hoppe's effective ones. A cell's framework is the bonds of the cations on Zr's sites, up to 1.3 times each one's mean length. The cell counts as its phase while it keeps most of the ideal framework's bonds, gains few others, and keeps roughly its shape, so it may be tilted, distorted, or rebuilt around a dopant.", "known_errors": ["Against measurements, where the first method is judged by marks that were set beforehand. In these checks alone, a cell with any polar distortion counts as having a 1/ε of 0, since none of the measured crystals is ferroelectric.", "1/ε of zirconates, hafnates, scandates and like perovskites at room temperature, in r²SCAN+rVV10, PBEsol and the LDA: 22 values are off by a mean 10%, 13% and 11%, or with signs −2.5%, −8% and −2.3% (mark 20%). That passes.", "1/ε between undoped oxides or their axes, in r²SCAN+rVV10, PBEsol and the LDA: 20 changes are off by 23%, 24% and 26% of their mean size (mark 50%); the sign is right in 20, 20 and 20 of 20 (mark 80%). That passes. Scored again afterwards, with each polar cell's own permittivity: 20 changes are off by 24%, 26% and 26% of their mean size; the sign is right in 20, 19 and 20 of 20.", "1/ε with doping or alloying, in rutile, perovskites and MgO, where Al in rutile has only a sign, in r²SCAN+rVV10, PBEsol and the LDA: 7 changes are off by 132%, 122% and 136% of their mean size (mark 50%); the sign is right in 8, 5 and 7 of 10 (mark 80%). That misses. Scored again afterwards, with each polar cell's own permittivity: 7 changes are off by 62%, 72% and 63% of their mean size; the sign is right in 8, 6 and 7 of 10.", "The permittivity in a field has no check against measurements for such oxides.", "Undoped oxides' soft modes at room temperature, in r²SCAN+rVV10, PBEsol and the LDA: 11 values are off by a mean 17%, 27% and 15%, or with signs −14%, −27% and −9% (mark 15%). That misses.", "Undoped oxides' lattice constants at room temperature, in r²SCAN+rVV10, PBEsol and the LDA: 12 values are off by a mean 0.2%, 0.3% and 1.2%, or with signs −0.2%, −0.3% and −1.2% (mark 0.5%). That passes.", "Undoped oxides' optical permittivity, which for the first method is PBEsol's on its structure, in r²SCAN+rVV10, PBEsol and the LDA: 7 values are off by a mean 15%, 16% and 15%, or with signs 15%, 16% and 15% (mark 10%). That misses.", "Undoped oxides' gaps, mostly optical ones, in HSE06, the dielectric-dependent hybrid, r²SCAN+rVV10, PBEsol and the LDA: 18 values are off by a mean 8%, 6%, 29%, 42% and 40%, or with signs −2.6%, 3.0%, −29%, −42% and −40% (mark 10%); 11 changes are off by 38%, 20%, 38%, 48% and 43% of their mean size (mark 50%); the sign is right in 10, 11, 10, 9 and 10 of 11 (mark 80%). That passes.", "A ferroelectric cell's permittivity is that of one frozen domain. So a dopant or strain that makes it more polar can lower it here, and yet raise it at room temperature, by bringing the Curie point nearer. No such permittivity has a check against measurements.", "A finer k-mesh moved a soft mode's force constant by up to 0.1 eV/Å² in rutile, anatase and SrTiO₃, which is about 3% of a permittivity of 100, and 30% of one of 1,000. Equivalent axes can differ by as much. Four cases were repeated whole on finer meshes, which moved their gaps by under 1%.", "In the first 63 repeats in Quantum ESPRESSO, with other potentials, PBEsol's 1/ε differed by a median 3%. Soft crystals differed more: KTaO₃'s permittivity was about 330 here and 2,500 there, and BaO's 109 and 75.", "A doped cell is one arrangement, and not an average over them. So the arrangement, and the cell's shape, can decide the sign of a change, and of a trend with the share.", "The learned potential slightly favours polar forms. Of the first 135 cells that were searched again from another seed, two ended lower, by 1 and 4 meV per formula unit. "], "doubts": ["Some of these results are doubtful; see the notes after them."], "static_permittivity_along_a_b_c": {"r²SCAN+rVV10": [54.0, 46.7, 54.0], "PBEsol": [60.9, 55.7, 63.9], "LDA": [51.6, 49.2, 55.4]}, "mean_static_permittivity": {"r²SCAN+rVV10": 51.6, "PBEsol": 60.2, "LDA": 52.1}, "optical_permittivity_along_a_b_c": {"PBEsol on the r²SCAN+rVV10 structure": [4.96, 4.95, 4.96], "PBEsol": [4.99, 4.95, 4.96], "LDA": [5.0, 4.94, 4.95]}, "along c (the most polarisable axis in PBEsol)": {"static_permittivity's_numerical_range": {"r²SCAN+rVV10": [52.0, 56.2], "PBEsol": [60.9, 67.3], "LDA": [53.2, 57.9]}, "permittivity_between_fields_of_±1_MV_per_cm": {"r²SCAN+rVV10": 53.0, "PBEsol": 62.3, "LDA": 54.5}, "polarisation_gained_in_each_field_uC_per_cm2": {"r²SCAN+rVV10": [4.61, 4.61], "PBEsol": [5.43, 5.43], "LDA": [4.74, 4.74]}, "energy_stored_in_each_field_J_per_cm3": {"r²SCAN+rVV10": [2.27, 2.27], "PBEsol": [2.67, 2.67], "LDA": [2.34, 2.34]}}, "soft_mode_along_a_b_c_per_cm": {"r²SCAN+rVV10": [113, 116, 113], "PBEsol": [100, 106, 102], "LDA": [117, 113, 110]}, "its_share_of_the_ions'_permittivity": {"r²SCAN+rVV10": [0.39, 0.45, 0.39], "PBEsol": [0.12, 0.49, 0.16], "LDA": [0.34, 0.48, 0.46]}, "the_cell's_lowest_and_highest_optical_vibration_per_cm": {"PBEsol": [-17, 800]}, "gap_eV": {"r²SCAN+rVV10": 3.31, "PBEsol": 2.84, "LDA": 2.85, "HSE06": 4.31, "dielectric-dependent hybrid": 4.63}, "dielectric-dependent_hybrid's_share_of_exact_exchange": 0.202, "space_group": {"r²SCAN+rVV10": "P4/mmm", "PBEsol": "P2/m", "LDA": "P2/m"}, "a_b_c_A": {"r²SCAN+rVV10": [4.172, 4.18, 4.172], "PBEsol": [4.166, 4.161, 4.152], "LDA": [4.138, 4.125, 4.118]}, "angles_deg": {"r²SCAN+rVV10": [90.0, 90.0, 90.0], "PBEsol": [90.0, 90.0, 90.0], "LDA": [90.0, 90.0, 90.0]}, "volume_per_formula_unit_A3": {"r²SCAN+rVV10": 72.75, "PBEsol": 71.97, "LDA": 70.29}, "mean_polar_shift_of_Zr_along_a_b_c_A": {"r²SCAN+rVV10": [0.0, 0.0, 0.0], "PBEsol": [0.0, 0.0, 0.0], "LDA": [0.0, 0.0, 0.0]}, "mean_angle_at_the_anions_that_join_octahedra_deg": {"r²SCAN+rVV10": 180.0, "PBEsol": 174.6, "LDA": 173.5}, "what_explains_them_in_r²SCAN+rVV10": {"by_element": {"Ba": {"mean_bond_A": 2.951, "shortest_bond_A": 2.908, "coordination": 12.0, "largest_shift_A": 0.05, "mean_PBEsol_born_charge_along_a_b_c_e": [2.75, 2.76, 2.75]}, "Zr": {"mean_bond_A": 2.093, "shortest_bond_A": 2.073, "coordination": 6.0, "largest_shift_A": 0.0, "mean_PBEsol_born_charge_along_a_b_c_e": [6.12, 6.14, 6.12]}, "Ta": {"mean_bond_A": 2.004, "shortest_bond_A": 1.985, "coordination": 6.0, "largest_shift_A": 0.0, "mean_PBEsol_born_charge_along_a_b_c_e": [7.2, 6.85, 7.2]}, "Sc": {"mean_bond_A": 2.117, "shortest_bond_A": 2.088, "coordination": 5.9, "largest_shift_A": 0.0, "mean_PBEsol_born_charge_along_a_b_c_e": [4.78, 4.49, 4.78]}, "O": {"largest_shift_A": 0.11, "mean_PBEsol_born_charge_along_a_b_c_e": [-2.95, -2.93, -2.95]}}, "framework's_bonds": {"ideal": 48, "lost": 0, "new": 0}, "valence_edge": {"over_the_mean_potential_at_the_oxygen_cores_eV": 121.87, "elements'_shares": {"O": 0.99}}, "conduction_edge": {"over_the_mean_potential_at_the_oxygen_cores_eV": 125.19, "elements'_shares": {"Zr": 0.53, "Ta": 0.37, "O": 0.06}}}, "changes": {"from": "perovskite BaZrO₃, stress-free", "1000 over the mean static permittivity": {"r²SCAN+rVV10": -1.2, "PBEsol": -1.4, "LDA": -1.3, "methods_agree_on_the_sign": "yes"}, "the permittivity between fields of ±1 MV/cm along the most polarisable axis": {"r²SCAN+rVV10": 4.6, "PBEsol": 6.1, "LDA": 4.7, "methods_agree_on_the_sign": "yes"}, "the gap, in eV": {"r²SCAN+rVV10": -0.43, "PBEsol": -0.41, "LDA": -0.43, "HSE06": -0.44, "dielectric-dependent hybrid": -0.44, "methods_agree_on_the_sign": "yes"}}, "r²SCAN+rVV10_structure": {"cell_A": [[8.344, 0.0, 0.0], [0.0, 8.36, 0.0], [0.0, 0.0, 8.344]], "fractional_positions": {"Ba": "0.0022 0.9947 0.9978; 0.0022 0.9947 0.5022; 0.0022 0.5053 0.9978; 0.0022 0.5053 0.5022; 0.4978 0.9947 0.9978; 0.4978 0.9947 0.5022; 0.4978 0.5053 0.9978; 0.4978 0.5053 0.5022", "Zr": "0.2500 0.2500 0.2500; 0.2500 0.7500 0.2500; 0.7500 0.2500 0.2500; 0.7500 0.2500 0.7500; 0.7500 0.7500 0.2500; 0.7500 0.7500 0.7500", "Ta": "0.2500 0.2500 0.7500", "Sc": "0.2500 0.7500 0.7500", "O": "0.2500 0.2500 0.9915; 0.0015 0.2500 0.2500; 0.2500 0.0018 0.2500; 0.2500 0.2500 0.5085; 0.0085 0.2500 0.7500; 0.2500 0.0126 0.7500; 0.2500 0.7500 0.0003; 0.9998 0.7500 0.2500; 0.2500 0.4982 0.2500; 0.2500 0.7500 0.4997; 0.9997 0.7500 0.7500; 0.2500 0.4874 0.7500; 0.7500 0.2500 0.9985; 0.4985 0.2500 0.2500; 0.7500 0.0002 0.2500; 0.7500 0.2500 0.5015; 0.4915 0.2500 0.7500; 0.7500 0.0018 0.7500; 0.7500 0.7500 0.0002; 0.5002 0.7500 0.2500; 0.7500 0.4998 0.2500; 0.7500 0.7500 0.4998; 0.5003 0.7500 0.7500; 0.7500 0.4982 0.7500"}}, "notes_on_the_results": {"doubts": ["In r²SCAN+rVV10, PBEsol and the LDA a vibration is so flat that the space group, and the directions of any tilts or polarisation, aren't settled."]}, "run_times": ["a search with the learned potential PET-MAD (40 atoms): 185 s on 16 vCPUs (AMD EPYC).", "PBEsol relaxation in VASP, 4 runs (40 atoms): 616 to 906 s each on 32 vCPUs (AMD EPYC).", "PBEsol forces on displaced atoms in VASP, 10 runs (40 atoms): 1,663 to 4,948 s each on 32 vCPUs (AMD EPYC, Intel Xeon).", "r²SCAN+rVV10 relaxation in VASP, 3 runs (40 atoms): 1,862 to 2,042 s each on 32 vCPUs (Intel Xeon).", "PBEsol permittivity and Born charges by perturbation theory in VASP, 2 runs (40 atoms): 2,507 to 2,748 s each on 32 vCPUs (Intel Xeon).", "r²SCAN+rVV10 forces on displaced atoms in VASP, 2 runs (40 atoms): 1,565 to 1,767 s each on 32 vCPUs (AMD EPYC).", "LDA relaxation in VASP (40 atoms): 659 s on 32 vCPUs (Intel Xeon).", "LDA forces on displaced atoms in VASP, 5 runs (40 atoms): 650 to 2,381 s each on 32 vCPUs (AMD EPYC, Intel Xeon).", "r²SCAN+rVV10 relaxation under constant forces in VASP (40 atoms): 1,411 s on 32 vCPUs (AMD EPYC).", "r²SCAN+rVV10 levels on a fine mesh in VASP (40 atoms): 1,047 s on 32 vCPUs (AMD EPYC).", "PBEsol relaxation under constant forces in VASP (40 atoms): 755 s on 32 vCPUs (Intel Xeon).", "PBEsol levels on a fine mesh in VASP, 2 runs (40 atoms): 504 to 567 s each on 32 vCPUs (Intel Xeon).", "LDA permittivity and Born charges by perturbation theory in VASP (40 atoms): 1,973 s on 32 vCPUs (AMD EPYC).", "LDA relaxation under constant forces in VASP (40 atoms): 442 s on 32 vCPUs (Intel Xeon).", "LDA levels on a fine mesh in VASP (40 atoms): 816 s on 32 vCPUs (AMD EPYC).", "HSE06 single point in VASP (40 atoms): 1,619 s on 32 vCPUs (AMD EPYC).", "dielectric-dependent hybrid single point in VASP (40 atoms): 1,124 s on 32 vCPUs (Intel Xeon)."]}